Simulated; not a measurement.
{"formula": "AgNiCrF6", "space_group": "P-31c", "property": "electric field gradients and quadrupole couplings", "method": {"name": "r²SCAN+U (U = 2.4 eV on Ni and 1 eV on Cr)", "program": "our DFT code", "known_error": "In our tests on 74 crystals, none a known magnet or with a U, 83 quadrupole couplings lay typically 10% from the measured ones, but small ones can be far off, and in four salts with nearly degenerate d orbitals Fe's Mössbauer splittings were mostly 1.6 to 3 times too large."}, "notes": ["The gradients are for atoms at rest. Vzz is the tensor's principal value of largest size. A coupling is the size of eQVzz/h, for the isotope's tabulated quadrupole moment Q (Stone, IAEA, INDC(NDS)-0833, 2021).", "The gradient at Ni is less sure than the known error says. In our repeats of gradients over 0.3 × 10²¹ V/m² that passed our other checks, our DFT code's and VASP's sizes differed by over a quarter at 17 of 48 sites of Ni and 12 of 44 of Ir, against 4% of all others.", "The gradients are those of the magnetic state, whose order, uneven filling of the orbitals or slight distortion can give a site a gradient or an asymmetry that the structure's symmetry forbids. Where it makes a site's atoms differ, the largest is given. An NQR line leaves out the hyperfine field of that order, which would split it.", "The remaining notes are on the crystal's structure and ground state.", "In our tests on five chlorides and bromides, the gap in r²SCAN with a U was up to 1.5 eV too narrow. We have tested no fluoride, whose gap may be several eV too narrow.", "r²SCAN+U can choose the wrong magnetic order, or give one to a crystal that really has none."], "caution": "The crystal's structure or ground state is in some doubt; see the notes after the results.", "values": {"sites": {"Ag": {"Vzz_1e21_V_per_m2": -2.3, "asymmetry": 0.0}, "Ni": {"Vzz_1e21_V_per_m2": 0.59, "asymmetry": 0.0, "isotope": "61Ni", "quadrupole_coupling_size_MHz": 2.31, "highest_NQR_line_MHz": 1.16}, "Cr": {"Vzz_1e21_V_per_m2": 0.71, "asymmetry": 0.0, "Vzz_axis": "along c", "isotope": "53Cr", "quadrupole_coupling_size_MHz": 2.56, "highest_NQR_line_MHz": 1.28}, "F": {"Vzz_1e21_V_per_m2": -8.08, "asymmetry": 0.55}}}, "structure": {"cell": {"a": 5.212, "c": 10.395}, "sites": [["Ag", "2b", 0, 0, 0], ["Ni", "2c", "1/3", "2/3", 0.25], ["Cr", "2d", "2/3", "1/3", 0.25], ["F", "12i", 0.0134, 0.3723, 0.6485]], "relaxed_in": "r²SCAN+U (U = 2.4 eV on Ni and 1 eV on Cr)", "starting_structure": "a calculated one from the Alexandria database"}, "ground_state": {"method": "r²SCAN+U", "program": "our DFT code", "energy_above_hull_meV_per_atom": 27, "magnetic_order": "ferrimagnetic", "kind_of_order_is_decided_in_this_method": false}, "notes_on_the_results": {"notes": ["By Löwdin's projections, Cr's d orbitals hold 4.05 electrons, and dxy + dx²−y² − (dxz + dyz)/2 − dz² is −0.01, with z along the axis of Vzz. These counts move charge from anions to cations, so they compare only between sites with like neighbours, and to about 0.03 electron. A positive imbalance makes Vzz more positive, but uneven p orbitals, which aren't counted, often outweigh it.", "The remaining notes are on the crystal's structure and ground state.", "The magnetic order is undecided, since the lowest states are too close to rank with confidence.", "The gap depends on the order: in r²SCAN+U and on the same k-points, another state, with opposed spins and no net moment, has a gap that is 0.16 eV wider."]}, "run_times": {"this_property": ["Our DFT code, r²SCAN+U single point with electric field gradients (18 atoms, 196 k-points, spin-polarised): 23 s on 16 vCPUs (AMD EPYC).", "Our DFT code, r²SCAN+U single point (18 atoms, 196 k-points, spin-polarised): 22 s on 16 vCPUs (AMD EPYC).", "Together these used 12 vCPU-minutes."]}}